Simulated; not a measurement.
{"formula": "Li6CoCl8", "space_group": "Fm-3m", "property": "infrared spectrum", "method": {"name": "r²SCAN+U (U = 2.3 eV on Co), from the harmonic vibrations at Γ and the Born charges, with those charges from Berry phases, and with the electronic permittivity in HSE06", "program": "dft", "known_error": "In our tests of r²SCAN on 200 measured infrared and Raman lines of 41 crystals, half of the frequencies were within 1.6% and nine in ten within 7%, soft ones worst, but no intensity was compared with a measurement; none of those tests was on a magnet."}, "notes": ["By symmetry, the optical modes are A1g + Eg + 2T2g, seen in Raman spectra alone; 6T1u, seen in infrared spectra alone; and A2u + Eu + T1g + 3T2u, seen in neither.", "Only a few kinds of bond are examined in naming a mode's motion, so it may also stretch others.", "The magnetic order has less symmetry than the atoms, and the modes are averaged over its domains, so any splitting that it causes is left out.", "The lines are at their harmonic, transverse frequencies. Stability away from Γ wasn't calculated. Intensities are areas, averaged over directions and for a mole of the formula as it's written. A relative one has the largest as 100, and is null where symmetry forbids the line. Only the main shares of the kinetic energy are given.", "The remaining notes are on the crystal's structure and ground state.", "In our tests on five chlorides and bromides, the gap in r²SCAN with a U was up to 1.5 eV too narrow.", "r²SCAN+U can choose the wrong magnetic order, or give one to a crystal that really has none."], "caution": "Some of these results are doubtful; see the notes after them.", "values": {"infrared_active_lines": 6, "strongest_line_cm-1": 196, "its_intensity_km_per_mol": 4201, "total_intensity_km_per_mol": 4570, "highest_polar_longitudinal_frequency_cm-1": 375, "lines": [{"frequency_cm-1": 115, "symmetry": "T1g", "relative_intensity": null, "raman_active": false, "kinetic_energy": "Cl 100%", "motion": "turns CoCl₆ groups"}, {"frequency_cm-1": 116, "symmetry": "T1u", "relative_intensity": 0, "raman_active": false, "kinetic_energy": "Cl 51%, Co 38%"}, {"frequency_cm-1": 118, "symmetry": "T2g", "relative_intensity": null, "raman_active": true, "kinetic_energy": "Cl 100%"}, {"frequency_cm-1": 130, "symmetry": "T2u", "relative_intensity": null, "raman_active": false, "kinetic_energy": "Cl 70%, Li 30%", "motion": "bends CoCl₆ groups"}, {"frequency_cm-1": 154, "symmetry": "Eg", "relative_intensity": null, "raman_active": true, "kinetic_energy": "Cl 100%", "motion": "stretches Co–Cl antisymmetrically"}, {"frequency_cm-1": 181, "symmetry": "T1u", "relative_intensity": 0, "raman_active": false, "kinetic_energy": "Cl 63%, Co 22%"}, {"frequency_cm-1": 187, "symmetry": "T2u", "relative_intensity": null, "raman_active": false, "kinetic_energy": "Li 79%, Cl 21%"}, {"frequency_cm-1": 196, "symmetry": "T1u", "relative_intensity": 100, "raman_active": false, "kinetic_energy": "Li 79%, Cl 18%"}, {"frequency_cm-1": 203, "symmetry": "Eu", "relative_intensity": null, "raman_active": false, "kinetic_energy": "Li 100%"}, {"frequency_cm-1": 212, "symmetry": "T2g", "relative_intensity": null, "raman_active": true, "kinetic_energy": "Cl 100%", "motion": "bends CoCl₆ groups"}, {"frequency_cm-1": 218, "symmetry": "T2u", "relative_intensity": null, "raman_active": false, "kinetic_energy": "Li 92%"}, {"frequency_cm-1": 218, "symmetry": "T1u", "relative_intensity": 5, "raman_active": false, "kinetic_energy": "Cl 68%, Li 20%", "motion": "stretches Co–Cl antisymmetrically"}, {"frequency_cm-1": 227, "symmetry": "T1u", "relative_intensity": 3, "raman_active": false, "kinetic_energy": "Li 77%, Cl 22%"}, {"frequency_cm-1": 244, "symmetry": "A1g", "relative_intensity": null, "raman_active": true, "kinetic_energy": "Cl 100%", "motion": "stretches Co–Cl symmetrically"}, {"frequency_cm-1": 353, "symmetry": "T1u", "relative_intensity": 0, "raman_active": false, "kinetic_energy": "Li 88%"}, {"frequency_cm-1": 402, "symmetry": "A2u", "relative_intensity": null, "raman_active": false, "kinetic_energy": "Li 100%"}]}, "structure": {"cell": {"a": 10.231}, "sites": [["Li", "24d", 0, 0.25, 0.25], ["Co", "4a", 0, 0, 0], ["Cl", "8c", 0.25, 0.25, 0.25], ["Cl", "24e", 0.2402, 0, 0]], "relaxed_in": "r²SCAN+U (U = 2.3 eV on Co)", "starting_structure": "a measured one from the Crystallography Open Database"}, "ground_state": {"method": "r²SCAN+U", "program": "dft", "energy_above_hull_meV_per_atom": 0, "magnetic_order": "antiferromagnetic"}, "notes_on_the_results": {"notes": ["Those differ slightly, which adds to the error of any difference between the runs, and can by itself fail a check.", "The field's k-mesh was a little too coarse. So HSE06's response is corrected by half of the change that PBEsol+U shows from that mesh to a converged one, since HSE06's electronic permittivity changed by about that share in our tests. Uncorrected, the mean electronic permittivity is 2.88. In our tests HSE06's electronic permittivity was 5% below the measured one in MnO, and 7 to 25% below PBEsol+U's in four oxides.", "The Born charges, as means over directions and each element's atoms, are 1.17 for Li, 1.92 for Co and −1.12 for Cl. A flat surface's strongest phonon polariton, at which the permittivity is −1, lies at 332 cm⁻¹.", "The remaining notes are on the crystal's structure and ground state.", "The spins lie 7.2 Å or more apart and hardly couple, so they would be paramagnetic at all but the lowest temperatures."]}, "run_times": {"this_property": ["r²SCAN+U finite-difference Γ-point phonons with their ground state (30 atoms, 24 k-points, spin-polarised): 8.3 min on 16 vCPUs (AMD EPYC).", "r²SCAN+U single point with Berry-phase polarisation, 27 runs (30 atoms, 48 k-points, spin-polarised): 13 to 50 s each on 16 vCPUs (AMD EPYC), summing to 15 min.", "HSE06 single point (30 atoms, 4 k-points, spin-polarised): 3.8 min on 16 vCPUs (AMD EPYC).", "HSE06 DFPT permittivity and Born charges with their ground state (30 atoms, 4 k-points, spin-polarised): 17 min on 32 vCPUs (AMD EPYC).", "PBEsol+U single point, 2 runs (30 atoms, 24 k-points, spin-polarised): 19 to 20 s each on 4 vCPUs (AMD EPYC).", "PBEsol+U single point (30 atoms, 72 k-points, spin-polarised): 12 s on 16 vCPUs (AMD EPYC).", "PBEsol+U search for the lowest filling of the orbitals (30 atoms, 4 k-points, spin-polarised, light settings): 78 s on 4 vCPUs (AMD EPYC).", "PBEsol+U single point with band energies, 2 runs (30 atoms, 72 k-points, spin-polarised): 17 s (bands at 5 k-points) and 30 s (bands at 53 k-points) on 16 vCPUs (AMD EPYC).", "PBEsol+U DFPT permittivity and Born charges with their ground state (30 atoms, 4 k-points, spin-polarised): 47 s on 16 vCPUs (AMD EPYC).", "PBEsol+U DFPT permittivity and Born charges with their ground state (30 atoms, 36 k-points, further k-points of its own for the field's response, spin-polarised): 2.5 min on 16 vCPUs (AMD EPYC).", "Together these used 18 vCPU-hours."]}}